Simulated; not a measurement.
{"formula": "Mg14CoSn", "space_group": "P-6m2", "property": "relaxed structure and formation energy", "method": {"name": "r²SCAN", "program": "dft", "known_error": "On magnetic metals in our tests, it missed measured formation enthalpies by 0.08 eV per atom and volumes by 2% on average. Its competing phases and elements may have used any of our builds. Put on one zero, their energies agreed within 0.13 meV per atom in nine of ten, but about one magnetic run in fifty ended in another state."}, "notes": ["A learned potential took the relaxation's first steps, and DFT finished it. No distortion of lower symmetry was looked for, except any that an order of spins or orbitals brings, so the crystal may be unstable against one.", "The values with spin–orbit coupling rest on a further run, with no atom moved and the spins started along c. All the others leave it out.", "The hull is built from a list of measured and predicted phases of these elements, in the same method. Most of those were relaxed by a learned potential and then loosely by DFT, which in a few left the potential's cell as it was.", "In our tests the cohesive energies of 22 transition metals missed by 0.4 eV per atom on average, and a compound carries its elements' errors in proportion.", "The states at the Fermi level are averaged over about 0.1 eV.", "A label such as Mg1 counts that element's sites, in the structure's order.", "The formation energy is relative to hcp Mg, ferromagnetic fcc Co (lower in r²SCAN than its usual form) and grey Sn.", "The relaxed crystal is itself among the listed phases, one from the Materials Project.", "r²SCAN puts the magnetic metals Cr, Fe and Co too low in energy beside many of their compounds, so one that has been made can seem unstable, most of all where that element is among its competing phases. In our tests, the formation energies of CoSb, Co₂P, Zr₂Co, HfCo₂, FeGe, FeSi and Cr₃Si lay about 0.1 to 0.2 eV per atom above measured ones, but those of Pt's alloys with Cr or Fe (CrPt₃, FePt, FePt₃ and Fe₃Pt) lay about as far below. r²SCAN puts grey tin, the reference for Sn, about 0.1 eV per atom too far below white tin, the metal (against the real difference in Mehl et al., arXiv:2010.07168). So a metal's formation energy can be about 0.1 eV too high for each Sn atom, as our fit to measured intermetallics also finds, with a wide scatter. That changes its energy above the hull only where elemental Sn is a competing phase.", "r²SCAN can give a metal moments that are too large, or that the real one lacks, and can choose the wrong order."], "caution": "Some of these results are doubtful; see the notes after them.", "structure": {"cell": {"a": 6.27, "c": 10.082}, "sites": [["Mg", "2g", 0, 0, 0.2512], ["Mg", "3j", 0.8352, 0.1648, 0], ["Mg", "3k", 0.8328, 0.1672, 0.5], ["Mg", "6n", 0.496, 0.504, 0.2382], ["Co", "1c", "1/3", "2/3", 0], ["Sn", "1d", "1/3", "2/3", 0.5]], "relaxed_in": "r²SCAN", "before_relaxation": {"source": "a calculated one from the Alexandria database", "space_group": "P-6m2", "cell": {"a": 6.286, "c": 10.036}, "sites": [["Mg", "2g", 0, 0, 0.2534], ["Mg", "3j", 0.8361, 0.1639, 0], ["Mg", "3k", 0.8324, 0.1676, 0.5], ["Mg", "6n", 0.4944, 0.5056, 0.2348], ["Co", "1c", "1/3", "2/3", 0], ["Sn", "1d", "1/3", "2/3", 0.5]]}}, "values": {"formation_energy_eV_per_atom": 0.043, "energy_above_hull_meV_per_atom": 92, "cohesive_energy_eV_per_atom": 1.95, "band_gap_eV": 0.0, "states_at_fermi_level_per_eV_per_atom": 0.36, "unenhanced_sommerfeld_coefficient_mJ_per_K2_per_mol_of_atoms": 0.86, "density_g_per_cm3": 2.51, "volume_Å3_per_atom": 21.45, "magnetic_order": "antiferromagnetic", "kind_of_order_is_decided_in_this_method": true, "net_moment_μB_per_formula_unit": 0.0, "formation_energy_with_spin_orbit_eV_per_atom": 0.043, "band_gap_with_spin_orbit_eV": 0.0, "states_at_fermi_level_with_spin_orbit_per_eV_per_atom": 0.36, "dimensions_of_bonding": 3, "is_polar": false, "nearest_neighbours_Å": {"Mg–Co": 2.98, "Mg–Mg": 3.03, "Mg–Sn": 3.13}, "neighbours": {"Mg1": "12 Mg (6 at 3.10 and 6 at 3.14 Å) [anticuboctahedron]", "Mg2": "10 Mg (4 at 3.03, 4 at 3.10 and 2 at 3.17 Å) and 2 Co at 3.14 Å [anticuboctahedron]", "Mg3": "10 Mg at 3.10 to 3.21 Å and 2 Sn at 3.13 Å [anticuboctahedron]", "Mg4": "1 Co at 2.98 Å, 10 Mg at 3.03 to 3.21 Å and 1 Sn at 3.18 Å [anticuboctahedron]", "Co": "12 Mg (6 at 2.98 and 6 at 3.14 Å) [anticuboctahedron]", "Sn": "12 Mg (6 at 3.13 and 6 at 3.18 Å) [anticuboctahedron]"}, "lowest_mixture_of_other_formulas": [{"formula": "Mg", "share_of_atoms": 0.75}, {"formula": "Mg2Sn", "space_group": "Fm-3m", "share_of_atoms": 0.188, "formation_energy_eV_per_atom": -0.26, "structure_is_from": "the Materials Project"}, {"formula": "Co", "share_of_atoms": 0.062}], "energy_above_that_mixture_meV_per_atom": 92}, "notes_on_the_results": {"notes": ["Another structure of this formula, one from the Materials Project in space group Amm2, lies 3 meV per atom below the crystal, which counts as a tie, and has nearly the same volume.", "In its magnetic order, a distortion shifts atoms by up to 0.02 Å, which is averaged out in the structure that is given."]}, "run_times": {"relaxation_and_ground_state": ["The learned potential PET-OMat, first guess at the structure, which DFT may not use (16 atoms): 10 s on 4 vCPUs (AMD EPYC).", "r²SCAN single point (16 atoms, 48 k-points, spin-polarised): 53 s on 4 vCPUs (AMD EPYC).", "r²SCAN single point, 4 runs (spin-polarised): from 52 s (16 atoms, 192 k-points, light settings) to 1.8 min (16 atoms, 847 k-points) on 16 vCPUs (AMD EPYC), summing to 5.7 min.", "r²SCAN single point, 2 runs (32 atoms, 324 k-points, spin-polarised): 8.8 min each on 32 vCPUs (Intel Xeon).", "r²SCAN relaxation, 2 runs (16 atoms, spin-polarised, 4 steps): 1.8 min (144 k-points) and 5.1 min (847 k-points) on 16 vCPUs (AMD EPYC).", "r²SCAN relaxation, 2 runs (32 atoms, spin-polarised, 4 steps): 4.9 min (72 k-points) and 19 min (324 k-points) on 32 vCPUs (Intel Xeon).", "r²SCAN single point (16 atoms, 196 k-points, light settings): 19 s on 4 vCPUs (AMD EPYC).", "r²SCAN single point, 5 runs (32 atoms, spin-polarised): from 45 s (96 k-points, light settings) to 2.8 min (324 k-points) on 16 vCPUs (AMD EPYC), summing to 7.8 min.", "r²SCAN relaxation, 3 runs (32 atoms, spin-polarised, 4 steps): from 39 s (72 k-points) to 6.7 min (324 k-points) on 16 vCPUs (AMD EPYC), summing to 8.6 min.", "r²SCAN single point with band energies (32 atoms, 324 k-points, bands at 73 k-points, spin-polarised): 3.8 min on 16 vCPUs (AMD EPYC).", "r²SCAN single point with density of states (32 atoms, 45 k-points, 360-point k-mesh for the density of states, spin-polarised): 73 s on 16 vCPUs (AMD EPYC).", "r²SCAN+SOC single point with density of states (32 atoms, 45 k-points, 360-point k-mesh for the density of states): 2.9 min on 16 vCPUs (AMD EPYC).", "Together these used 32 vCPU-hours."]}}